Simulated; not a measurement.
{"formula": "MgFe2O4", "space_group": "P4_122", "property": "refractive index and optical absorption", "method": {"name": "r²SCAN+U by independent particles, moved to HSE06's gap, without excitons, local fields, phonons or spin–orbit coupling", "program": "dft", "known_error": "We have no test on magnets, and in our tests on 54 other crystals with direct gaps over 1.2 eV, it missed the refractive index measured below the gap by 3% on average."}, "notes": ["In a magnet one shift for all transitions is crude, and those within an ion's own shell, which colour many such crystals, are missing.", "The onsets share the error of HSE06's gap. In our tests on 44 magnetic insulators of 3d metals, HSE06 missed the measured gap, mostly an edge of absorption, by 0.7 eV on average, and was usually too wide.", "The remaining notes are on the crystal's structure and ground state.", "In our tests on oxides, the gap in r²SCAN with a U missed measured ones by 0.5 eV on average, and was about as often too wide as too narrow.", "r²SCAN+U can choose the wrong magnetic order, or give one to a crystal that really has none."], "structure": {"cell": {"a": 5.926, "c": 8.375}, "sites": [["Mg", "4a", 0, 0.2476, 0], ["Fe", "4b", 0.5, 0.2443, 0], ["Fe", "4c", 0.2502, 0.2502, 0.375], ["O", "8d", 0.0137, 0.2563, 0.7525], ["O", "8d", 0.2556, 0.4891, 0.9913]], "relaxed_in": "r²SCAN+U (U = 2.5 eV on Fe)", "starting_structure": "a calculated one from the Open Quantum Materials Database"}, "values": {"refractive_index_at_long_wavelengths": 2.1, "electronic_permittivity": 4.42, "refractive_index_at_589_nm": 2.2, "refractive_index_at_589_nm_by_polarisation": {"across c": 2.2, "along c": 2.19}, "birefringence_at_long_wavelengths": 0.014, "birefringence_at_589_nm": 0.017, "abbe_number": 15, "onset_of_direct_absorption_at_1_per_μm_eV": 3.71, "onset_above_band_gap_eV": 0.33, "onset_of_direct_absorption_at_10_per_μm_eV": 3.85, "direct_absorption_at_589_nm_per_μm": 0, "efficiency_of_an_ideal_solar_cell_0.5_μm_thick_by_direct_absorption_percent": 0.6}, "measured": ["Measured on MgFe2O4 (spinel, Fd-3m): refractive index 2.35 (at 589 nm).", "Measured on MgFe2O4 (magnesioferrite, Fd-3m): refractive index 2.43 (at 671 nm, natural mineral, lithium light).", "Measured on MgFe2O4 (spinel, Fd-3m): refractive index 2.34 (at 589 nm).", "Measured on MgFe2O4 (spinel, Fd-3m): refractive index 2.38 (at 589 nm)."], "ground_state": {"method": "r²SCAN+U", "program": "dft", "energy_above_hull_meV_per_atom": 0, "magnetic_order": "ferrimagnetic"}, "notes_on_the_results": {"notes": ["Every transition is moved up by 0.92 eV, which makes the least direct gap 3.58 eV, as in HSE06. The band gap in HSE06 is 3.38 eV, and without a phonon or the flip of a spin nothing is absorbed between the two.", "The transition across r²SCAN+U's least direct gap, at Γ, is weak: its Kane energy 2|p|²/m is 0.21 eV, as a mean over polarisations (0.23 across c and 0.17 along c). That is summed over the 3 transitions within about 0.03 eV of the lowest. The first transition at that point whose mean Kane energy is 1 eV or more lies 0.42 eV higher.", "The polarisations' onsets lie close together: their spread, from where one reaches 1 per μm to where all do, is 0.01 eV.", "Up to 11 eV, the mean ε₂, smoothed by 0.1 eV, has peaks of 4.4 at 4.6 eV and 5.6 at 5.5 eV."]}, "run_times": {"this_property": ["HSE06 single point with band energies (28 atoms, 32 k-points, bands at 1 k-point, spin-polarised): 2.3 min on 16 vCPUs (Intel Xeon).", "r²SCAN+U single point with independent-particle optics (28 atoms, 150 k-points, 75-point k-mesh for the optics, 243 bands, k·p interpolation between the k-points, spin-polarised): 49 s on 16 vCPUs (AMD EPYC).", "r²SCAN+U single point with independent-particle optics (28 atoms, 150 k-points, 1 k-point for the optics, 81 empty bands, spin-polarised): 3.1 min on 16 vCPUs (Intel Xeon).", "Together these used 1.7 vCPU-hours."]}}